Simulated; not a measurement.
{"formula": "C6H3Cl3O", "space_group": "P2_1/c", "property": "relaxed structure and formation energy", "method": {"name": "r²SCAN+rVV10", "program": "dft", "known_error": "On molecular and organic crystals with hydrogen in our tests, none with a Hubbard U, it put 14 formation energies 0.1 eV per atom below their measured enthalpies, and made volumes 5% too small, on average. Its competing phases and elements may have used any of our builds. Put on one zero, their energies agreed within 0.13 meV per atom in nine of ten, but about one magnetic run in fifty ended in another state."}, "notes": ["The hull is built from a list of measured and predicted phases of these elements, in the same method. Most of those were relaxed by a learned potential and then loosely by DFT, which in a few left the potential's cell as it was.", "The formation energy leaves out zero-point energy, which matters with so much hydrogen.", "The cohesive energy is relative to free atoms, and not to free molecules.", "An organic compound can lie far above the hull and still keep, since its bonds change only over high barriers.", "The groups are judged by their atoms' distances, and leave out bonds to metals.", "A label such as C1 counts that element's sites, in the structure's order.", "The formation energy is relative to graphite, H₂ molecules, O₂ molecules and Cl₂ molecules.", "In a crystal of molecules, the gap in r²SCAN+rVV10 was typically 35 to 45% narrower than by G₀W₀ in our tests."], "values": {"formation_energy_eV_per_atom": -0.241, "energy_above_hull_meV_per_atom": 211, "cohesive_energy_eV_per_atom": 4.86, "band_gap_eV": 3.75, "gap_is_direct": false, "least_direct_gap_eV": 3.91, "density_g_per_cm3": 1.9, "volume_Å3_per_atom": 13.24, "magnetic_order": "none", "covalent_groups_of_non_metals_per_formula_unit": {"C6H3Cl3O": 1}, "dimensions_of_bonding": 0, "is_polar": false, "nearest_neighbours_Å": {"H–O": 0.97, "C–H": 1.08, "C–O": 1.34, "C–C": 1.38, "C–Cl": 1.72}, "neighbours": {"C1": "1 O at 1.34 Å and 2 C at 1.40 Å", "C2 and C6": "1 H at 1.08 Å and 2 C at 1.38 to 1.39 Å (C–C–C 118°)", "C3, C4 and C5": "2 C at 1.38 to 1.40 Å (122° apart) and 1 Cl at 1.72 to 1.74 Å", "H1 and H3": "1 C at 1.08 Å", "H2": "1 O at 0.97 Å, facing 1 Cl at 2.37 Å (O–H···Cl 118°)", "O": "1 H at 0.97 Å and 1 C at 1.34 Å", "Cl1, Cl2 and Cl3": "1 C at 1.72 to 1.74 Å"}, "lowest_mixture_of_other_formulas": [{"formula": "HCl", "space_group": "Cmc2_1", "share_of_atoms": 0.462, "formation_energy_eV_per_atom": -0.632, "structure_is_from": "the Materials Project"}, {"formula": "C", "share_of_atoms": 0.423}, {"formula": "CO2", "space_group": "Pa-3", "share_of_atoms": 0.115, "formation_energy_eV_per_atom": -1.384, "structure_is_from": "the Materials Project"}], "energy_above_that_mixture_meV_per_atom": 211}, "measured": ["Measured at 297 K: a = 3.818 Å, b = 15.742 Å, c = 12.127 Å and β = 95.05° (Acta Crystallographica E, 2007; COD 2215609). The relaxed volume is 5.2% smaller. In the measured cell, the relaxed fractional coordinates put every atom but H within 0.08 Å of its measured place, and every H within 0.26 Å. A measured place of H is often rough, above all where it was found with X-rays, which hardly see H and put it too near the atom that it is bonded to.", "Measured: volume 13.76 Å³/atom (150 K, diffraction).", "Measured: volume 13.96 Å³/atom (297 K, diffraction)."], "structure": {"cell": {"a": 3.706, "b": 15.555, "c": 11.969, "beta": 93.78}, "sites": [["C", "4e", -0.0015, 0.235, 0.1007], ["C", "4e", 0.0212, 0.0924, 0.1839], ["C", "4e", 0.0747, 0.6469, 0.4048], ["C", "4e", 0.1837, 0.2339, 0.698], ["C", "4e", 0.1961, 0.1271, 0.2796], ["C", "4e", 0.2834, 0.2136, 0.2882], ["H", "4e", 0.0386, 0.5244, 0.3225], ["H", "4e", 0.0249, 0.6565, 0.9726], ["H", "4e", 0.4281, 0.2394, 0.3621], ["O", "4e", 0.11, 0.7149, 0.9864], ["Cl", "4e", 0.2838, 0.6068, 0.5268], ["Cl", "4e", 0.2977, 0.1259, 0.7006], ["Cl", "4e", 0.3162, 0.0595, 0.3919]], "relaxed_in": "r²SCAN+rVV10", "before_relaxation": {"source": "a measured one from the Crystallography Open Database", "space_group": "P2_1/c", "cell": {"a": 3.818, "b": 15.742, "c": 12.127, "beta": 95.05}, "sites": [["C", "4e", 0.0045, 0.2329, 0.1029], ["C", "4e", 0.0325, 0.094, 0.1846], ["C", "4e", 0.0664, 0.6473, 0.4024], ["C", "4e", 0.1833, 0.236, 0.6981], ["C", "4e", 0.2048, 0.1277, 0.2781], ["C", "4e", 0.2871, 0.2125, 0.2867], ["H", "4e", 0.0169, 0.5362, 0.32], ["H", "4e", 0.067, 0.6669, 0.9822], ["H", "4e", 0.4089, 0.2343, 0.3502], ["O", "4e", 0.1072, 0.718, 0.9843], ["Cl", "4e", 0.2802, 0.607, 0.5218], ["Cl", "4e", 0.2864, 0.1292, 0.7028], ["Cl", "4e", 0.3296, 0.0615, 0.3886]]}}, "notes_on_the_results": {"notes": ["DFT reaches this structure both by itself and after a learned potential has taken the relaxation's first steps. No distortion of lower symmetry was looked for, except any that an order of spins or orbitals brings, so the crystal may be unstable against one.", "Its volume ends 5% smaller than in the measured structure from which it began. The calculation leaves out thermal and zero-point expansion.", "The strongest bonds, judged by their lengths, form separate C₆H₃OCl₃ groups, and the shortest contact between those is H–O at 2.44 Å. Between atoms other than H it is C–O at 3.15 Å.", "Another structure of this formula, in space group P2_1/c too, made of separate C₆H₃OCl₃ molecules whose atoms are bonded differently, lies 4 meV per atom above the crystal, which counts as a tie, and has nearly the same volume.", "No moments survive from a start with parallel spins.", "The band gap is indirect, from a point near k = (0.02, 0.08, 0.28) to a point near k = (0.49, 0, 0.35). The least direct gap lies at Γ. Here k is in the reciprocal axes of the conventional cell."]}, "run_times": {"relaxation_and_ground_state": ["The learned potential PET-MAD, first guess at the structure, which DFT may not use (52 atoms): 16 s on 4 vCPUs (Intel Xeon).", "r²SCAN+rVV10 single point, 2 runs (52 atoms, 12 k-points, spin-polarised): 15 to 29 s each on 16 vCPUs (Intel Xeon).", "r²SCAN+rVV10 relaxation, 3 runs (52 atoms): from 25 s (60 k-points, 2 steps) to 45 s (12 k-points, 11 steps) on 16 vCPUs (Intel Xeon), summing to 99 s.", "r²SCAN+rVV10 single point with band energies, 3 runs (52 atoms, 12 k-points): from 29 s (bands at 29 k-points) to 39 s (bands at 47 k-points) on 16 vCPUs (Intel Xeon), summing to 1.7 min.", "Together these used 66 vCPU-minutes."]}}